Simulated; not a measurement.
{"step": "Al(CH3)3* → Al(CH3)2* + CH3*", "face": "RuAl(110)", "about": "Part of a network of reactions for the thermal atomic layer deposition of RuAl on itself. The slab was cut from the crystal at rev-vdW-DF2's lattice (a = 2.993 Å), and is 6.3 Å thick, with its lowest 50% of atoms held and Al and Ru outermost. In rev-vdW-DF2 its surface energy is 42% above that of the lowest face that was tried, (100), at chemical potentials midway between those of the film's equilibria with its two neighbouring solids. In rev-vdW-DF2's tests of this slab with Cl, CO and an adatom, a finer k-mesh than the energies' moved an energy of adsorption by up to 0.007 eV (0.4%), a wider cell (where the site was the same) by 0.01 eV (0.6%), and more held layers by 0.05 eV (2.7%), where the percentages are of those energies' mean size. The clean slab has no moment in rev-vdW-DF2, but r²SCAN+rVV10 has a magnetic state that is 1 meV an atom lower, which isn't used.", "method": "Plane-wave PAW DFT in our DFT code. rev-vdW-DF2 made the structures and vibrations, from starts that learned potentials proposed, and r²SCAN+rVV10, optB88-vdW and RPBE are single points on those structures. optB88-vdW is close kin to rev-vdW-DF2, so their agreement shows little, and RPBE has no dispersion, so it binds large fragments too weakly. A star marks what is adsorbed. Each fragment is alone in its cell on a clean face, where a film that grows is crowded and rough. Energies are electronic, with no zero-point energy unless they say so. The slab is Al32Ru32, with its lowest 32 atoms held, in a cell of 1.01 nm² by 25 Å, with a dipole correction. Its k-mesh is 2×2 shifted for structures and 3×3 for energies, which are extrapolated from a Gaussian smearing of 0.2 eV. Each energy had a search for lower electronic states. rev-vdW-DF2's also tested for a magnet, and the other methods have spin only where it found one. Wavenumbers are with the slab held still, so by the reduced mass the stretch of a bond to one of its atoms is too low, by up to about half where that atom is much the lighter. Reactants and products are each at their lowest found, and apart, from runs that aren't among those timed here. For a metal complex that any cycle doses, a whole silane, H2, O2, O3 and N2O, that is only among the forms in which it lands from the gas. Free molecules and solids were relaxed in rev-vdW-DF2 too, in cells and meshes of their own, and each method has one cutoff for them and the slab. Atoms count as bonded within 1.22 times the sum of their covalent radii plus 0.1 Å, and hollows of different stacking aren't told apart.", "search": "The learned potential PET-MAD began 18 scans and 40 guesses with the bonds half made, and refined the lowest, which it also tried at 24 other places. Another learned potential climbed from 32 copies of the lowest tops. DFT tried 3 of the lowest paths, and a lower one may exist. Moves between sites and conformers are taken to be faster than the step. One calculator jumped between all these structures, which is the likely cause of any warning on its trajectory's energy.", "known_errors": ["Against 15 barriers of small molecules on Ru, Rh, Ir and NiAl, derived from measurements (three are those of functionals that match molecular beams, one of them RPBE), the mean absolute error was 0.41 eV (46% of the mean size) in rev-vdW-DF2, 0.50 (55%) in r²SCAN+rVV10, 0.35 (39%) in optB88-vdW and 0.16 (18%) in RPBE. On average rev-vdW-DF2 put the 7 from the gas 0.56 eV (77%) too low, the 5 splittings on the surface 0.29 eV (31%) too low and the 3 recombinations 0.28 eV (22%) too high. In rev-vdW-DF2, 29 differences between them of over 0.2 eV (0.87 on average) were 58% off, and 86% had the right sign. So rev-vdW-DF2 missed our pass mark (0.2 eV and 25%, with differences under 50% off and 85% right in sign). RPBE met it. Trends between faces are barely tested. No measured case had a halogen, a precursor or a large ligand, or was on Mo or a silicide.", "In all 26 whole reactions that were checked against tabulated enthalpies (of metal halides, carbonyls and RuO₄), all four methods put the way from the gaseous precursor to the film too far uphill, by a mean 1.6 to 1.9 eV a molecule (47% to 57% of the mean size). Their spread doesn't show this error, and how it's shared among the steps is unknown.", "A random 162 steps were searched again on PET-MAD alone, about three times as hard and from another seed. In rev-vdW-DF2 its top was over 0.1 eV lower (about 14% of a typical barrier) in 24, and that much higher in 11. Only 10 of the lower ones were converged saddles that lead to the products, and those were at most 0.5 eV lower.", "As a test of the program alone, VASP made r²SCAN+rVV10 single points on the same structures for 1099 steps of smaller fragments without spin. Its barriers differed from our DFT code's by a mean 0.004 eV (0.6% of their mean size), and by at most 0.03."], "outcome": "The top is a saddle that was converged on DFT's forces, with a negative curvature along its mode. DFT relaxations from its two sides gave the structures before and after it. Those could stop at 0.05 eV/Å, so either may be a shelf and no true minimum.", "top_above_the_reactants_eV": {"rev-vdW-DF2": 0.09, "r²SCAN+rVV10": 0.11, "optB88-vdW": 0.11, "RPBE": 0.11, "range": "0.02 eV, 19% of their mean size (0.02 eV without RPBE)"}, "top_above_the_free_molecule_eV": {"rev-vdW-DF2": -1.76, "r²SCAN+rVV10": -2.05, "optB88-vdW": -1.66, "RPBE": -0.61, "range": "1.44 eV, 95% of their mean size (0.39 eV without RPBE)", "signs": "agree"}, "reaction_energy_eV": {"rev-vdW-DF2": -0.37, "r²SCAN+rVV10": -0.41, "optB88-vdW": -0.26, "RPBE": -0.27, "range": "0.15 eV, 46% of their mean size (0.15 eV without RPBE)", "signs": "agree"}, "rates": {"about": "By transition-state theory, at kT/h over the highest in free energy of the top and the two sides, with no tunnelling, diffusion or count of equivalent paths. Where two fragments meet, a constant is per site, and is to be multiplied by both coverages. The adsorbate's atoms vibrate harmonically on a rigid slab, with imaginary modes and those under 50 cm⁻¹ raised to that, which understates the entropy of what is loosely bound.", "°C": [200, 300, 400], "forward": {"rev-vdW-DF2_zero_point_change_to_the_top_eV": -0.02, "rev-vdW-DF2_prefactor_over_the_top_at_300_°C_per_s": "1.7e+12", "log10_rate_constant_per_s": {"rev-vdW-DF2": [11.5, 11.6, 11.7], "r²SCAN+rVV10": [11.2, 11.4, 11.5], "optB88-vdW": [11.2, 11.4, 11.5], "RPBE": [11.2, 11.4, 11.5], "range": [0.3, 0.2, 0.2], "range_without_RPBE": [0.3, 0.2, 0.2]}}, "backward": {"rev-vdW-DF2_zero_point_change_to_the_top_eV": 0.05, "rev-vdW-DF2_prefactor_over_the_top_at_300_°C_per_s": "1.5e+12", "log10_rate_constant_per_s": {"rev-vdW-DF2": [6.8, 7.7, 8.4], "r²SCAN+rVV10": [6.1, 7.1, 7.9], "optB88-vdW": [7.7, 8.4, 9.0], "RPBE": [7.5, 8.3, 8.9], "range": [1.6, 1.3, 1.1], "range_without_RPBE": [1.6, 1.3, 1.1]}}, "from_the_gas": {"about": "Of an ideal gas that is trapped at every collision, and then either leaves or takes this step, on 15 sites a nm².", "collisions_per_site_and_s_at_10_Pa": [9500.0, 8600.0, 8000.0], "log10_chance_per_collision": {"rev-vdW-DF2": [0.0, 0.0, 0.0], "r²SCAN+rVV10": [0.0, 0.0, 0.0], "optB88-vdW": [0.0, 0.0, 0.0], "RPBE": [-0.3, -1.1, -1.7], "range": [0.3, 1.1, 1.7], "range_without_RPBE": [0.0, 0.0, 0.0]}}}, "in_rev-vdW-DF2": {"apart": {"Al(CH3)3*": "Al to 1 Al and 2 Ru; C to 1 Ru (×2)", "Al(CH3)2*": "Al to 2 Al and 2 Ru; C to 1 Ru", "CH3*": "C to 1 Al and 2 Ru"}, "along_the_path": {"before": {"eV_against_the_top_on_the_structures_mesh": -0.09, "parting_Al1–C10_Å": 2.15, "bonded": "Al to 1 Al and 2 Ru; C to 1 Ru (×2)"}, "top": {"eV_against_the_top_on_the_structures_mesh": 0.0, "parting_Al1–C10_Å": 2.38, "bonded": "Al to 1 Al and 2 Ru; C to 1 Ru (×2)"}, "after": {"eV_against_the_top_on_the_structures_mesh": -0.65, "parting_Al1–C10_Å": 2.96, "bonded": "Al to 2 Al and 2 Ru; C to 2 Ru (×2); H to 1 Ru (×2)"}}, "at_the_top": {"bonds_to_the_slab_Å": {"Al1–Ru(s)": [2.48, 2.51], "Al1–Al(s)": [2.69], "C6–Ru(s)": [2.33], "C10–Ru(s)": [2.27]}, "own_bonds_Å": {"Al1–C2": 1.97, "Al1–C6": 2.18, "Al1–C10": 2.38}, "bader_charge_e": 0.32, "bader_charges_e": {"Al1": 2.0, "C2": -0.7, "C6": -0.51, "C10": -0.42}, "work_function_eV": {"clean": 4.91, "with_it": 4.51}, "d_band_centre_of_the_bonded_atoms_when_clean_eV": -0.83, "largest_move_of_a_slab_atom_Å": 0.23, "wavenumbers_cm-1": "145i 70 80 104 125 145 160 190 206 243 254 293 370 407 586 616 627 656 676 686 701 1182 1196 1234 1366 1382 1388 1400 1403 1428 2734 2766 2878 2926 2971 2994 2996 3001 3029", "structure_Å": "Al1 0.00 0.00 2.05; C2 0.97 -0.70 3.61; H3 0.75 -1.78 3.74; H4 2.05 -0.59 3.47; H5 0.70 -0.20 4.56; C6 -1.99 -0.80 2.42; H7 -1.73 0.00 3.16; H8 -1.81 -1.75 2.96; H9 -3.07 -0.64 2.35; C10 0.78 2.23 2.29; H11 1.14 3.28 2.17; H12 -0.10 2.35 2.95; H13 1.57 1.74 2.88; Al(s) 1.28 -0.98 -0.11; Ru(s) 0.49 1.53 0.16; Ru(s) -1.34 -1.02 0.19"}}, "notes": ["Past the top further bonds part, to give Al(CH3)* + 2 CH3*, so the path doesn't end at the equation's products, and any backward rate follows only from detailed balance."], "run_times": ["a search for a fragment's poses with the learned potential PET-MAD (77 atoms): 687 s on 16 vCPUs (AMD EPYC).", "a search for a step's saddles with the learned potential PET-MAD (77 atoms): 655 s on 16 vCPUs (AMD EPYC).", "rev-vdW-DF2 search for a saddle and its ends in our DFT code, with the learned potential PET-MAD choosing the steps, 2 runs (77 atoms): 784 to 1,196 s each on 16 vCPUs (AMD EPYC, Intel Xeon).", "rev-vdW-DF2 relaxation of a slab in our DFT code (64 atoms): 22 s on 16 vCPUs (AMD EPYC).", "rev-vdW-DF2 single point on a slab in our DFT code, with a search for lower electronic states, 3 runs (64 to 77 atoms): 15 to 615 s each on 16 vCPUs (AMD EPYC, Intel Xeon).", "r²SCAN+rVV10 single point on a slab in our DFT code, with a search for lower electronic states, 2 runs (64 to 77 atoms): 133 to 202 s each on 16 vCPUs (Intel Xeon).", "optB88-vdW single point on a slab in our DFT code, with a search for lower electronic states, 2 runs (64 to 77 atoms): 29 to 43 s each on 16 vCPUs (AMD EPYC).", "RPBE single point on a slab in our DFT code, with a search for lower electronic states, 2 runs (64 to 77 atoms): 24 to 39 s each on 16 vCPUs (AMD EPYC, Intel Xeon).", "searches for saddles and their ends with a learned potential, and not DFT (77 atoms): 21 s on one shared H100.", "rev-vdW-DF2 force constants of an adsorbate by finite differences in our DFT code, 3 runs (77 atoms): 338 to 921 s each on 16 vCPUs (AMD EPYC, Intel Xeon)."]}